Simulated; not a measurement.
{"formula": "BiMnVO5", "space_group": "P-1", "property": "electric field gradients and quadrupole couplings", "method": {"name": "r²SCAN+U (U = 1.7 eV on Mn and 1 eV on V)", "program": "dft", "known_error": "In our tests on 74 crystals, none a known magnet or with a U, 83 quadrupole couplings lay typically 10% from the measured ones, but small ones can be far off, and in four salts with nearly degenerate d orbitals Fe's Mössbauer splittings were mostly 1.6 to 3 times too large."}, "notes": ["The gradients are for atoms at rest. Vzz is the tensor's principal value of largest size. A coupling is the size of eQVzz/h, for the isotope's tabulated quadrupole moment Q (Stone, IAEA, INDC(NDS)-0833, 2021, and for Bi arXiv:2503.19488). A site's number counts its element's sites in the structure's order. The gradients are calculated with harder PAW data than usual, which can change the gradients at elements other than Bi by about a tenth.", "Spin–orbit coupling is left out, which can move the gradients at and beside Bi. In our tests it moved some heavy elements' by next to nothing, and Bi's in Bi₂Se₃ by over half.", "The gradients are those of the magnetic state, whose order, uneven filling of the orbitals or slight distortion can give a site a gradient or an asymmetry that the structure's symmetry forbids. Where it makes a site's atoms differ, the largest is given. An NQR line leaves out the hyperfine field of that order, which would split it.", "The remaining notes are on the crystal's structure and ground state.", "In our tests on oxides, the gap in r²SCAN with a U missed measured ones by 0.5 eV on average, and was about as often too wide as too narrow.", "r²SCAN+U can choose the wrong magnetic order, or give one to a crystal that really has none."], "caution": "Some of these results are doubtful; see the notes after them.", "structure": {"cell": {"a": 5.369, "b": 6.926, "c": 7.004, "alpha": 109.94, "beta": 107.82, "gamma": 96.52}, "sites": [["Bi", "2i", 0.0984, 0.2583, 0.0351], ["Mn", "2i", 0.3274, 0.8683, 0.7253], ["V", "2i", 0.3413, 0.3196, 0.6152], ["O", "2i", 0.0918, 0.2828, 0.3713], ["O", "2i", 0.2231, 0.1603, 0.7291], ["O", "2i", 0.2636, 0.9995, 0.0503], ["O", "2i", 0.3814, 0.7437, 0.4252], ["O", "2i", 0.4314, 0.5851, 0.7894]], "relaxed_in": "r²SCAN+U (U = 1.7 eV on Mn and 1 eV on V)", "starting_structure": "a calculated one from the Materials Project"}, "values": {"sites": {"Bi": {"Vzz_1e21_V_per_m2": -72.2, "asymmetry": 0.31, "Vzz_axis": "towards a neighbouring O", "isotope": "209Bi", "quadrupole_coupling_size_MHz": 737, "highest_NQR_line_MHz": 122}, "Mn": {"Vzz_1e21_V_per_m2": 2.25, "asymmetry": 0.22, "isotope": "55Mn", "quadrupole_coupling_size_MHz": 18.0, "highest_NQR_line_MHz": 5.34}, "V": {"Vzz_1e21_V_per_m2": 1.0, "asymmetry": 0.22, "isotope": "51V", "quadrupole_coupling_size_MHz": 1.25, "highest_NQR_line_MHz": 0.267}, "O1": {"Vzz_1e21_V_per_m2": -3.96, "asymmetry": 0.7, "isotope": "17O", "quadrupole_coupling_size_MHz": 2.45, "highest_NQR_line_MHz": 0.683}, "O2": {"Vzz_1e21_V_per_m2": -3.41, "asymmetry": 0.82, "isotope": "17O", "quadrupole_coupling_size_MHz": 2.11, "highest_NQR_line_MHz": 0.575}, "O3": {"Vzz_1e21_V_per_m2": 5.61, "asymmetry": 0.74, "isotope": "17O", "quadrupole_coupling_size_MHz": 3.47, "highest_NQR_line_MHz": 0.959}, "O4": {"Vzz_1e21_V_per_m2": -2.07, "asymmetry": 0.88, "isotope": "17O", "quadrupole_coupling_size_MHz": 1.28, "highest_NQR_line_MHz": 0.345}, "O5": {"Vzz_1e21_V_per_m2": -2.21, "asymmetry": 0.83, "isotope": "17O", "quadrupole_coupling_size_MHz": 1.37, "highest_NQR_line_MHz": 0.373}}}, "ground_state": {"method": "r²SCAN+U", "program": "dft", "energy_above_hull_meV_per_atom": 0, "magnetic_order": "antiferromagnetic"}, "notes_on_the_results": {"notes": ["By Löwdin's projections, Bi's p orbital along the axis of Vzz holds 0.70 electrons, and the two across it 0.50 each on average. These counts move charge from anions to cations, so they compare only between sites with like neighbours, and to about 0.03 electron. They can explain a change of tens of percent in a gradient, but no smaller one.", "Where the asymmetry is near 1, Vzz's sign and axis say little."]}, "run_times": {"this_property": ["r²SCAN+U single point with electric field gradients (32 atoms, 105 k-points, spin-polarised, 800 eV cutoff): 4.8 min on 16 vCPUs (AMD EPYC).", "r²SCAN+U single point (32 atoms, 105 k-points, spin-polarised): 1.9 min on 16 vCPUs (AMD EPYC).", "Together these used 1.8 vCPU-hours."]}}